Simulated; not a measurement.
{"material": "amorphous As₁₈Se₈₂", "family": "selector and phase-change alloys", "design": {"base": "Se", "second": "As", "second_percent": 18, "third": null, "third_percent": 0, "fourth": null, "fourth_percent": 0}, "nominal_atomic_percent": {"As": 18.0, "Se": 82.0}, "method": "One cell of this glass, which learned potentials quenched from the melt and DFT then relaxed. One cell's values scatter about the glass's. The melts were cooled under a load, which was chosen to bring six trial glasses near their measured densities. So fast a quench leaves more disorder than a real glass has, and the composition may really crystallise or unmix. VASP then calculated the cells in r²SCAN+rVV10 at one k-point, without spin. A learned potential proposes how the ions follow a strain or a field, and directions in which it slides are pinned. That can leave one cell's modulus a fifth too high. The moduli are Voigt's averages, an upper bound. Neighbours are counted within 0.4 Å of the sum of their covalent radii but not across four-membered rings, and their means are over the atoms. The mean bond length averages each kind of bond's median. The formation energy is from the elements' crystals and molecules, with no correction. The electrons' responses are plain r²SCAN's. The spectrum is of independent electrons on a finer mesh, with the empty bands raised by HSE06's shift. Tauc's line is fitted where α is 100,000 to 400,000 per cm. The index is at 1550 nm, from that spectrum alone. The index leaves out the defects' absorption, below the Tauc gap or under 0.25 eV in r²SCAN. A nearly gapless cell's index can be a fifth from the others'.", "check_against_measurements": {"summary": "Against measurements on chalcogenide films and glasses, this method's mean error, and its root-mean-square error in a change, were: density 3% low and 4% (32 cases, and 1 with no value); Young's modulus 14% low and 20% (32 cases); index 7% high and 11% (18 cases); dielectric constant κ 4% high and 24% (8 cases, and 2 with no value); Tauc gap 22% low and 29% (27 cases). Over amorphous materials of all sorts, they were 1% high and 2% for 50 bond lengths, and 1% high and 13% for 53 coordination numbers. Between like materials the Tauc gap did no better than predicting no change. There were too few cases to judge dielectric constant κ. No formation energy or thermal conductivity was compared.", "properties": {"density": {"bar": "met", "least_change_taken_as_resolved": "10%"}, "Young's modulus": {"bar": "missed, with an error in a change of 20%, against a bar of 13% and 44% for predicting no change", "least_change_taken_as_resolved": "22%"}, "refractive index": {"bar": "missed, with an error in a change of 11%, against a bar of 3.5% and 22% for predicting no change", "least_change_taken_as_resolved": "13%"}, "mean bond length": {"bar": "missed, with an error in a change of 2.7% among films, against a bar of 2% and 22% for predicting no change", "least_change_taken_as_resolved": "4%"}, "mean coordination number": {"bar": "missed, with an error in a change of 13% (15% among films), against a bar of 10% and 69% for predicting no change", "least_change_taken_as_resolved": "17%"}}, "failed": {"Tauc gap, between like materials": "an error in a change of 29%, against a bar of 9% and 24% for predicting no change"}}, "atoms_in_the_cell": {"As": 18, "Se": 82}, "density_g_per_cm3": 4.3, "youngs_modulus_gpa": 13.256, "mean_coordination": 2.16, "mean_bond_length_angstrom": 2.39, "formation_energy_ev_per_atom": 0.042, "static_dielectric_constant": 9.461, "refractive_index": 2.728, "tauc_gap_ev": 1.532, "bulk_modulus_gpa": 10.252, "shear_modulus_gpa": 5.16, "electronic_dielectric_constant": 7.563, "hse06_gap_between_levels_at_gamma_ev": 0.928, "failures": [], "structure_from_the_learned_potential": {"cubic_cell_side_angstrom": 14.36, "positions_angstrom": {"As": [[0.4, 1.928, 6.064], [7.038, 6.122, 9.397], [12.377, 13.178, 9.337], [2.769, 8.63, 12.702], [0.552, 1.131, 2.423], [10.021, 13.868, 0.358], [0.591, 5.231, 4.895], [11.373, 13.327, 5.398], [10.649, 2.391, 5.574], [8.798, 0.128, 7.98], [0.737, 3.878, 0.382], [6.411, 8.938, 11.608], [3.937, 6.043, 5.298], [9.315, 9.777, 0.284], [11.984, 10.102, 5.124], [2.669, 14.224, 12.653], [11.383, 1.355, 11.441], [11.27, 5.605, 3.862]], "Se": [[4.8, 1.815, 5.962], [3.257, 1.444, 10.941], [13.901, 13.774, 1.02], [4.894, 4.684, 3.548], [4.905, 13.439, 13.24], [2.785, 7.664, 2.634], [10.524, 4.597, 0.84], [1.001, 6.129, 2.651], [4.697, 7.577, 13.722], [0.764, 3.672, 9.347], [6.385, 13.425, 4.206], [4.102, 4.911, 10.401], [7.347, 7.532, 4.25], [7.674, 11.026, 11.441], [1.68, 12.471, 11.3], [4.296, 3.369, 8.015], [5.411, 8.011, 5.42], [2.818, 6.691, 9.723], [10.023, 5.173, 7.499], [4.096, 5.526, 0.36], [5.574, 13.962, 2.013], [2.381, 9.924, 5.548], [13.732, 3.688, 7.404], [8.252, 6.738, 7.414], [0.148, 2.781, 12.635], [8.038, 10.469, 6.592], [4.333, 10.198, 11.772], [6.34, 0.164, 11.72], [12.152, 0.694, 0.063], [2.119, 10.378, 14.321], [12.333, 10.424, 10.816], [1.999, 9.794, 3.186], [8.841, 0.862, 2.002], [8.234, 1.957, 9.449], [10.952, 8.856, 11.781], [0.117, 9.337, 10.747], [8.599, 1.167, 5.757], [10.442, 2.708, 9.648], [5.742, 11.237, 4.552], [13.277, 6.649, 13.802], [13.435, 0.699, 10.396], [5.304, 5.222, 7.094], [10.931, 6.512, 13.938], [3.477, 12.945, 2.052], [5.227, 2.215, 11.925], [8.166, 7.691, 0.765], [2.229, 2.099, 0.997], [9.764, 9.407, 7.816], [14.153, 10.253, 14.08], [2.011, 1.051, 7.637], [11.678, 10.713, 7.401], [7.714, 2.262, 0.489], [6.385, 8.221, 2.154], [12.435, 3.647, 11.966], [6.226, 3.104, 4.714], [13.15, 4.077, 3.768], [3.733, 11.785, 5.771], [11.76, 0.874, 3.985], [5.992, 8.302, 9.32], [10.938, 12.259, 1.899], [0.875, 9.423, 8.539], [2.751, 12.268, 9.224], [10.766, 7.098, 10.137], [13.649, 8.375, 1.003], [6.771, 11.435, 8.332], [7.577, 11.207, 13.798], [9.601, 3.93, 4.006], [0.596, 5.824, 10.154], [13.35, 12.034, 4.728], [2.408, 4.786, 13.235], [6.511, 13.701, 7.753], [11.457, 6.45, 6.163], [13.77, 8.432, 5.315], [14.009, 7.631, 7.524], [1.229, 13.138, 7.693], [8.849, 6.178, 11.066], [10.333, 13.267, 10.484], [9.554, 3.071, 13.644], [12.191, 0.214, 7.297], [9.056, 10.903, 2.38], [1.995, 3.267, 4.803], [2.008, 13.967, 3.586]]}}, "structure_relaxed_by_dft": {"cubic_cell_side_angstrom": 14.456, "positions_angstrom": {"As": [[0.541, 2.047, 6.041], [7.218, 5.996, 9.723], [12.615, 13.075, 9.02], [2.77, 9.002, 13.194], [0.45, 1.335, 2.336], [10.182, 13.732, 0.389], [0.719, 5.439, 4.968], [11.427, 13.412, 5.323], [10.767, 2.411, 5.562], [8.574, 0.085, 7.694], [0.828, 4.001, 0.047], [6.0, 8.572, 11.759], [3.912, 6.337, 5.252], [9.655, 9.703, 0.544], [12.079, 10.019, 5.209], [2.497, 13.902, 12.521], [11.254, 0.76, 11.228], [11.417, 5.744, 3.923]], "Se": [[5.008, 2.051, 5.724], [3.348, 1.113, 10.995], [14.073, 13.782, 1.254], [4.993, 5.017, 3.526], [4.587, 12.886, 13.302], [2.622, 8.006, 2.623], [10.71, 4.725, 0.658], [0.981, 6.322, 2.691], [4.778, 9.051, 0.09], [0.948, 3.456, 9.449], [6.68, 13.437, 3.773], [3.957, 5.195, 11.556], [7.494, 7.54, 4.744], [7.562, 10.442, 11.9], [1.574, 12.345, 10.907], [4.201, 3.261, 7.706], [5.453, 8.235, 5.588], [2.539, 6.651, 10.383], [10.331, 5.112, 7.611], [5.018, 6.684, 0.538], [5.352, 0.509, 2.28], [2.439, 10.241, 5.591], [13.998, 3.707, 7.529], [7.97, 5.371, 7.484], [14.264, 2.507, 13.063], [7.633, 10.794, 6.739], [3.947, 9.714, 11.189], [6.215, 13.901, 11.939], [12.405, 0.008, 14.155], [1.922, 10.953, 14.4], [12.611, 10.42, 11.0], [1.63, 10.024, 3.361], [9.195, 0.956, 1.843], [8.168, 1.67, 9.452], [10.831, 9.106, 11.588], [0.041, 8.905, 11.081], [8.567, 1.395, 5.625], [10.372, 2.41, 9.64], [5.534, 11.498, 3.826], [13.417, 6.989, 13.959], [13.449, 0.492, 10.31], [4.882, 5.442, 7.301], [11.111, 6.606, 13.738], [3.502, 13.723, 1.874], [5.341, 1.605, 12.134], [8.674, 7.594, 1.231], [2.182, 2.233, 0.863], [9.3, 9.551, 7.784], [14.054, 10.599, 14.207], [2.153, 1.074, 7.586], [11.399, 10.605, 7.431], [8.135, 2.16, 0.127], [6.949, 8.459, 2.575], [12.553, 3.494, 11.923], [6.425, 3.62, 4.771], [13.27, 4.206, 4.09], [3.824, 12.113, 5.483], [11.874, 0.889, 3.941], [6.579, 8.293, 9.386], [11.18, 12.301, 2.042], [0.815, 9.124, 8.906], [2.823, 12.3, 8.915], [10.817, 7.376, 9.86], [13.574, 8.747, 1.089], [6.689, 11.921, 8.624], [7.747, 10.973, 14.173], [9.825, 3.985, 3.913], [0.484, 5.452, 10.561], [13.382, 12.024, 4.89], [3.331, 5.578, 13.824], [6.223, 13.974, 7.585], [11.15, 6.725, 6.139], [14.05, 8.519, 5.656], [13.768, 7.624, 7.777], [1.342, 13.26, 7.393], [9.275, 6.019, 10.974], [10.512, 13.084, 10.207], [10.063, 3.07, 13.52], [12.285, 0.2, 7.206], [9.343, 10.912, 2.586], [2.055, 3.441, 4.739], [1.874, 14.269, 3.576]]}}, "run_times": ["melt and quench on a learned NEP in LAMMPS, and an anneal on PET-MAD-S 1.6, 6 runs (100 atoms): 701 to 837 s each on 4 vCPUs (Intel Xeon).", "r²SCAN+rVV10 relaxation in VASP, 6 runs (100 atoms): 548 to 2,835 s each on 16 vCPUs (AMD EPYC, Intel Xeon).", "r²SCAN response to a field in VASP, 4 runs (100 atoms): 1,066 to 1,596 s each on 16 vCPUs (Intel Xeon).", "r²SCAN+rVV10 force constants in VASP, 4 runs (100 atoms): 445 to 817 s each on 16 vCPUs (AMD EPYC, Intel Xeon).", "r²SCAN+rVV10 elastic constants in VASP, 6 runs (100 atoms): 660 to 1,261 s each on 16 vCPUs (AMD EPYC, Intel Xeon).", "HSE06 levels in VASP, 4 runs (100 atoms): 152 to 250 s each on 16 vCPUs (AMD EPYC, Intel Xeon).", "r²SCAN optical spectrum in VASP, 4 runs (100 atoms): 513 to 660 s each on 16 vCPUs (AMD EPYC, Intel Xeon)."]}